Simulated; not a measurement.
{"formula": "Zr5NbMn6", "space_group": "Immm", "property": "relaxed structure and formation energy", "method": {"name": "r²SCAN", "program": "dft", "known_error": "On magnetic metals in our tests, it missed measured formation enthalpies by 0.08 eV per atom and volumes by 2% on average. Its competing phases and elements may have used any of our builds. Put on one zero, their energies agreed within 0.13 meV per atom in nine of ten, but about one magnetic run in fifty ended in another state."}, "notes": ["A learned potential took the relaxation's first steps, and DFT finished it. No distortion of lower symmetry was looked for, except any that an order of spins or orbitals brings, so the crystal may be unstable against one.", "The hull is built from a list of measured and predicted phases of these elements, in the same method. Most of those were relaxed by a learned potential and then loosely by DFT, which in a few left the potential's cell as it was.", "In our tests the cohesive energies of 22 transition metals missed by 0.4 eV per atom on average, and a compound carries its elements' errors in proportion.", "The states at the Fermi level are averaged over about 0.1 eV.", "A label such as Zr1 counts that element's sites, in the structure's order.", "The formation energy is relative to ω-Zr (lower in r²SCAN than its usual form), bcc Nb and antiferromagnetic δ-Mn (lower in r²SCAN than its usual form).", "Our list of phases has no other structure of this formula, so none was compared.", "r²SCAN can give a metal moments that are too large, or that the real one lacks, and can choose the wrong order.", "r²SCAN's large moments on Mn made several metals' volumes over 5% too large in our tests."], "values": {"formation_energy_eV_per_atom": -0.02, "energy_above_hull_meV_per_atom": 108, "cohesive_energy_eV_per_atom": 4.54, "band_gap_eV": 0.0, "states_at_fermi_level_per_eV_per_atom": 0.84, "unenhanced_sommerfeld_coefficient_mJ_per_K2_per_mol_of_atoms": 1.99, "density_g_per_cm3": 6.57, "volume_Å3_per_atom": 18.51, "magnetic_order": "ferrimagnetic", "kind_of_order_is_decided_in_this_method": true, "net_moment_μB_per_formula_unit": 15.47, "dimensions_of_bonding": 3, "is_polar": false, "nearest_neighbours_Å": {"Nb–Mn": 2.58, "Zr–Mn": 2.81}, "neighbours": {"Zr1": "8 Mn (4 at 2.88 and 4 at 3.07 Å), 4 Zr at 3.17 Å and 2 Nb at 3.48 Å", "Zr2": "8 Mn (4 at 2.81, 2 at 2.94 and 2 at 2.99 Å), 4 Zr (2 at 3.15 and 2 at 3.51 Å) and 2 Nb at 3.49 Å", "Zr3": "8 Mn (2 at 2.95, 2 at 3.03 and 4 at 3.04 Å) and 6 Zr (2 at 3.15, 2 at 3.17 and 2 at 3.51 Å)", "Nb": "8 Mn (4 at 2.58 and 4 at 2.74 Å) and 6 Zr (2 at 3.48 and 4 at 3.49 Å)", "Mn1": "2 Nb at 2.74 Å, 5 Mn (1 at 2.94 and 4 at 3.13 Å) and 6 Zr (2 at 2.95, 2 at 2.99 and 2 at 3.07 Å)", "Mn2": "1 Nb at 2.58 Å, 7 Zr at 2.81 to 3.04 Å and 3 Mn (1 at 3.01 and 2 at 3.13 Å)"}, "lowest_mixture_of_other_formulas": [{"formula": "ZrMn2", "space_group": "P6_3/mmc", "share_of_atoms": 0.75, "formation_energy_eV_per_atom": -0.171, "structure_is_from": "the Materials Project"}, {"formula": "Zr", "share_of_atoms": 0.167}, {"formula": "Nb", "share_of_atoms": 0.083}], "energy_above_that_mixture_meV_per_atom": 108}, "structure": {"cell": {"a": 4.634, "b": 6.955, "c": 13.78}, "sites": [["Zr", "2a", 0, 0, 0], ["Zr", "4i", 0, 0, 0.3109], ["Zr", "4j", 0.5, 0, 0.1565], ["Nb", "2d", 0.5, 0, 0.5], ["Mn", "4h", 0, 0.2113, 0.5], ["Mn", "8l", 0, 0.2836, 0.1524]], "relaxed_in": "r²SCAN", "before_relaxation": {"source": "a guess, made by putting other elements into a known structure and scaling its cell", "space_group": "Immm", "cell": {"a": 4.529, "b": 6.416, "c": 13.605}, "sites": [["Zr", "2a", 0, 0, 0], ["Zr", "4i", 0, 0, 0.3326], ["Zr", "4j", 0.5, 0, 0.1663], ["Nb", "2d", 0.5, 0, 0.5], ["Mn", "4h", 0, 0.2446, 0.5], ["Mn", "8l", 0, 0.2527, 0.1646]]}}, "run_times": {"relaxation_and_ground_state": ["The learned potential PET-OMat, first guess at the structure, which DFT may not use (12 atoms): 15 s on 4 vCPUs (AMD EPYC).", "r²SCAN single point, 3 runs (12 atoms, spin-polarised): from 39 s (48 k-points) to 58 s (160 k-points, light settings) on 4 vCPUs (AMD EPYC), summing to 2.5 min.", "r²SCAN single point, 2 runs (12 atoms, 160 k-points, spin-polarised, light settings): 2.9 to 3.7 min each on 16 vCPUs (AMD EPYC).", "r²SCAN relaxation, 9 runs (spin-polarised): from 15 s (12 atoms, 192 k-points, 2 steps) to 3.1 min (48 atoms, 48 k-points, 12 steps) on 16 vCPUs (AMD EPYC), summing to 12 min.", "r²SCAN single point, 6 runs (12 atoms, spin-polarised, light settings): from 22 s (135 k-points) to 52 s (160 k-points) on 4 vCPUs (AMD EPYC), summing to 3.1 min.", "r²SCAN single point, 21 runs (spin-polarised): from 11 s (12 atoms, 135 k-points, light settings) to 84 s (48 atoms, 96 k-points) on 16 vCPUs (AMD EPYC), summing to 9.4 min.", "r²SCAN single point with band energies (12 atoms, 432 k-points, bands at 175 k-points, spin-polarised): 35 s on 16 vCPUs (AMD EPYC).", "Together these used 8.0 vCPU-hours."]}}